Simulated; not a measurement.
{"formula": "Ba2PdAu6Si", "space_group": "R-3m", "property": "orbital make-up of the electronic states", "method": {"name": "r²SCAN, with Löwdin's projections of the states", "program": "our DFT code", "known_error": "In our tests on 61 crystals, our DFT code and VASP agreed within 0.05 eV on a centre and 1 point on a share nine times in ten, but another choice of orbitals often changes a share by 10 to 60% of itself, and typically moves a centre by 0.1 eV, or by 0.3 for an early metal's d and 0.7 for a metal's p."}, "notes": ["Our DFT code projects the states on free atoms' orbitals, made orthogonal by Löwdin's method, and our own script averages over energy, so counts and shares are approximate.", "A shell's centre is the mean energy of the middle 80% of its filled states, over all its element's atoms, and its marks are the means around their 10% and 90% points. Its count includes its share of the bonds, so a formally empty shell has one too.", "Energies are from the Fermi level, and states are counted down to −12 eV, or −17 for Ba 5p and Si 3p. A shell may have gaps between its marks, so its centre is a mean and needn't be a level. Weight in a distant band can pull a mark far out, and the centre too.", "Densities of states are of both spins, and are converged to about 5%, except beside narrow peaks and in dips. Those at the Fermi level are averaged over about 0.1 eV, so beside a steep edge they take in its tail.", "The empty d shell of Ba is projected on for the shares, and not for the counts.", "The d shell of Ba is wide enough to take in part of the neighbours' states, so its weight at the Fermi level can be too high.", "These states are calculated without spin–orbit coupling, which would split Au 5d and Ba 5p."], "caution": "Some of these results are doubtful; see the notes after them.", "structure": {"cell": {"a": 6.667, "c": 18.788}, "sites": [["Ba", "6c", 0, 0, 0.2823], ["Pd", "3a", 0, 0, 0], ["Au", "18h", 0.1444, 0.8556, 0.1102], ["Si", "3b", 0, 0, 0.5]], "relaxed_in": "r²SCAN", "starting_structure": "a calculated one from the Alexandria database"}, "values": {"filled_shells": {"Ba 5p": {"electrons_per_atom": 6.0, "centre_eV": -14.32, "lower_mark_eV": -14.4, "upper_mark_eV": -14.2}, "Pd 4d": {"electrons_per_atom": 9.5, "centre_eV": -2.75, "lower_mark_eV": -5.3, "upper_mark_eV": -1.7}, "Au 5d": {"electrons_per_atom": 9.7, "centre_eV": -4.77, "lower_mark_eV": -6.2, "upper_mark_eV": -3.3}, "Si 3p": {"electrons_per_atom": 3.3, "centre_eV": -4.38, "lower_mark_eV": -7.5, "upper_mark_eV": -0.9}}, "states_at_the_fermi_level_per_eV_per_atom": 0.38, "mean_states_per_eV_per_atom_in_ranges_from_the_fermi_level": {"−1.5 to 0 eV": 0.25, "−0.3 to 0 eV": 0.33, "0 to 0.3 eV": 0.43, "0 to 1.5 eV": 0.48}, "shares_at_the_fermi_level_percent": {"Ba 5d": 28, "Au 5d": 11, "Si 3p": 8, "Pd 4d": 7, "the rest": 46}, "states_at_the_fermi_level_per_eV_per_atom_of_its_element": {"Ba 5d": 0.53, "Pd 4d": 0.28, "Au 5d": 0.07, "Si 3p": 0.29}}, "ground_state": {"method": "r²SCAN", "program": "our DFT code", "energy_above_hull_meV_per_atom": 70, "magnetic_order": "none"}, "notes_on_the_results": {"notes": ["Within 1.5 eV of the Fermi level the density of states, per eV and atom and averaged over about 0.1 eV, is highest (0.58) at +1.30 eV. Within 1.5 eV of the Fermi level it is lowest (0.12) at −0.65 eV.", "The rest of the states lies in shells that aren't named, such as most elements' outer s, or in no orbital, as between the atoms. At the Fermi level it is so large that the named shells are a poor description. Most metals' empty p shells aren't projected on, so their neighbours' counts and shares take in part of that weight."]}, "run_times": {"this_property": ["Our DFT code, r²SCAN single point with density of states, 2 runs (10 atoms, 7×7×7 k-mesh, 12×12×12 k-mesh for the density of states): 15 to 41 s each on 16 vCPUs.", "Of these, the runs added for the analysis of the shells (methods run: r²SCAN) used 4.0 vCPU-minutes.", "Of these, the runs added for the analysis of the Fermi level (methods run: r²SCAN) used 11 vCPU-minutes.", "A calculation may also rest on runs that weren't added for it."]}}